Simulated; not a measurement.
{"formula": "PdRuCl6", "space_group": "C2/m", "property": "magnetic ground state among collinear orders", "method": {"name": "r²SCAN+rVV10", "program": "dft", "known_error": "On insulators without a U in our tests, it told rightly whether a magnet has a net moment or is an antiferromagnet in 124 of 135, missed measured ordered moments by 0.4 μB on average, and gave an order to 9 of 22 that really have none. Its competing phases and elements may have used any of our builds. Put on one zero, their energies agreed within 0.13 meV per atom in nine of ten, but about one magnetic run in fifty ended in another state."}, "notes": ["The moments are spins alone, and a site's is that within a sphere whose radius is about 0.4 of its atom's shortest bond. That holds only a third to three quarters of a 4d or 5d ion's spin.", "A label such as Cl1 counts that element's sites, in the structure's order.", "Without a U, the gap in r²SCAN+rVV10 of a compound with moments on an open d shell can be several times too narrow."], "caution": "Some of these results are doubtful; see the notes after them.", "values": {"magnetic_order": "antiferromagnetic", "kind_of_order_is_decided_in_this_method": true, "net_moment_μB_per_formula_unit": 0.0, "site_moments_μB": {"Ru": [1.2, -1.2], "Cl1": [0.16, -0.16]}, "list_of_orders": [{"order": "the ground state's order (spins opposed in half of the Ru–Ru pairs at 5.99 Å and all at 6.38 Å)", "energy_meV_per_magnetic_atom": -9.3}, {"order": "spins opposed in none of the Ru–Ru pairs at 5.99 Å and all at 6.38 Å", "energy_meV_per_magnetic_atom": -7.4}, {"order": "spins opposed in half of the Ru–Ru pairs at 5.99 Å and none at 6.38 Å", "energy_meV_per_magnetic_atom": -6.2}, {"order": "spins opposed in all of the Ru–Ru pairs at 5.99 Å and all at 6.38 Å", "energy_meV_per_magnetic_atom": -4.8}, {"order": "parallel spins", "energy_meV_per_magnetic_atom": 0}]}, "structure": {"cell": {"a": 6.339, "b": 10.178, "c": 6.875, "beta": 122.52}, "sites": [["Pd", "2a", 0, 0, 0], ["Ru", "2c", 0, 0, 0.5], ["Cl", "4i", 0.423, 0, 0.7126], ["Cl", "8j", 0.0032, 0.157, 0.2452]], "relaxed_in": "r²SCAN+rVV10", "starting_structure": "a calculated one from the Alexandria database"}, "ground_state": {"method": "r²SCAN+rVV10", "program": "dft", "energy_above_hull_meV_per_atom": 18}, "notes_on_the_results": {"notes": ["By their coarse meshes of k-points, the list's energies can be several meV off.", "Spins are opposed in half of the Ru–Ru pairs at 6.00 Å and in all at 6.34 Å. The spins form alternating (110) layers, 4.7 Å apart.", "This is the lowest state found from 11 collinear starts. The list's distances and energies, per Ru, are from rougher runs with fewer k-points, on the structure relaxed from parallel spins. With the two compared states relaxed and with the full k-points, this state lies 9.4 meV per Ru below parallel spins. The list leaves out further states, from +3.1 up.", "The ground state leaves out spin–orbit coupling, which is strong on Ru, and can change or remove the moments, and with them the order and any gap."]}}